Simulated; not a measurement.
{"formula": "Ga6Sn", "space_group": "P4/nbm", "property": "optical response and colour of a metal", "method": {"name": "r²SCAN", "program": "dft", "known_error": "In our tests on 21 metals, its reflectance near 633 nm missed the measured one by 4 percentage points in the median, but by 19 to 28 in copper, TiN and AuAl₂, and in an earlier test by 38 in VN."}, "notes": ["The spectrum is that of independent particles, without local fields or spin–orbit coupling. The free electrons' damping isn't calculated, but taken as 0.1 eV. The transitions between bands are smeared by 0.1 eV, and their lifetimes, which would smooth peaks and dips, are left out.", "A reflectance is a flat surface's at normal incidence, and the colour is that of its mirror reflection in daylight. They and ε are means over polarisations. The film is free-standing and has that mean ε, and the sunlight is AM1.5G. The sphere is far smaller than the wavelength, and a value for a range is a mean over photon energy.", "The lowest plasmon is taken as the first energy at which ε₁ rises through zero with an ε₂ under 2, or under 5 if that zero is sharp. The strongest peak of energy loss can lie far higher. Over 8 eV ε₁ often grazes zero, so the plasmon can be many eV wide, and another zero could have counted. Its energy hasn't been tested against measurement.", "The remaining notes are on the crystal's structure and ground state.", "r²SCAN puts grey tin, the reference for Sn, about 0.1 eV per atom too far below white tin, the metal (against the real difference in Mehl et al., arXiv:2010.07168). So a metal's formation energy can be about 0.1 eV too high for each Sn atom, as our fit to measured intermetallics also finds, with a wide scatter. That changes its energy above the hull only where elemental Sn is a competing phase."], "values": {"unscreened_plasma_energy_of_free_electrons_eV": 6.3, "least_unscreened_plasma_energy_over_polarisations_eV": 6.18, "polarisation_of_plasmon_and_onset": "none, as they are those of the mean ε", "lowest_plasmon_eV": 13.73, "interband_onset_eV": null, "reflectance_percent": {"450 nm": 88, "550 nm": 88, "633 nm": 87, "650 nm": 87}, "permittivity_at_633_nm": {"ε1": -53, "ε2": 33}, "interband_ε2": {"0.5 eV": 220, "0.75 eV": 160, "1 eV": 151, "1.25 eV": 99, "1.5 eV": 66, "2 eV": 31, "3 eV": 8.5, "5 eV": 1.9}, "plasmonic_quality_−ε1/ε2_at_633_nm": 1.6, "colour_CIELAB": {"L*": 95, "a*": 0, "b*": 0, "C*": 0}, "sunlight_absorbed_by_an_opaque_piece_percent": 14, "daylight_through_a_10_nm_film_percent": 8, "width_of_hyperbolic_range_eV": 0.0, "absorption_of_a_small_sphere_in_water_um2_per_um3": {"400 to 700 nm": 3.4, "700 to 1350 nm": 1.1}, "mean_interband_ε2_from_800_to_2500_nm": 134}, "structure": {"origin_choice": 2, "cell": {"a": 6, "c": 7.649}, "sites": [["Ga", "4g", 0.25, 0.25, 0.1663], ["Ga", "8m", 0.0843, 0.9157, 0.3581], ["Sn", "2c", 0.75, 0.25, 0]], "relaxed_in": "r²SCAN", "starting_structure": "a calculated one from the Alexandria database"}, "ground_state": {"method": "r²SCAN", "program": "dft", "energy_above_hull_meV_per_atom": 115, "magnetic_order": "none"}, "notes_on_the_results": {"notes": ["The free electrons' plasma energy is 6.30 eV (6.4 across c and 6.2 along c). With the transitions between bands, the lowest plasmon lies at 13.73 eV, where the mean ε₁ rises through zero and ε₂, with the free electrons' part, is 0.09.", "The mean ε₂ of the transitions between bands is already over 1 at 0.3 eV, the lowest energy that is looked at, so no onset is given. A clear window, in which it stays under 1 just above the plasmon, is looked for only where the plasmon lies under 5 eV.", "At 633 nm, depending on the polarisation, it reflects 86% across c and 89% along c, a contrast of 2 points by the unrounded values.", "The absorption of a small sphere of it in water has no strong, clear peak between 0.5 and 5 eV, but rises to 41 μm² per μm³ by 5 eV. The sphere's plasmon needs ε₁ near −3.5 and a small ε₂."]}, "run_times": {"this_property": ["r²SCAN single point with independent-particle optics (14 atoms, 200 k-points, 100-point k-mesh for the optics, 176 bands, k·p interpolation between the k-points): 3.1 min on 4 vCPUs (Intel Xeon)."]}}